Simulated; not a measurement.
{"formula": "Fe3P", "space_group": "I-4", "property": "relaxed structure and ground state", "method": {"name": "r²SCANh", "program": "dft", "in_general": "The crystal is relaxed with density functional theory in a plane-wave PAW code, using r²SCANh, a hybrid of r²SCAN with a tenth of exact exchange, with spin. DFT starts from a learned potential's guess (PET-MAD or PET-OMat) where that lies near the starting structure, and from the starting structure too where the guess goes far. A few collinear magnetic orders are tried wherever a moment survives, and the relaxation keeps the starting symmetry unless such an order lowers it. All this is at 0 K, for perfectly ordered crystals, without zero-point energy, spin–orbit coupling, a Hubbard U or long-range dispersion forces. Here r²SCAN relaxes each crystal first and searches its magnetic orders. r²SCANh then relaxes it again on a coarser k-mesh, and its energy is corrected to the usual mesh by the change that r²SCAN shows between the two. That leaves an error of about 2 meV per atom in an insulator, and up to 20 in a metal. Where both functionals give a crystal no moments and a gap of over 0.15 eV, and r²SCAN shows that the coarser mesh displaces its structure, that is corrected in the same way.", "caveats": ["In a magnetic alloy or element, r²SCANh has several states of the d orbitals, and one of lower symmetry may lie below this one. In our tests in HSE06 one did in four of eight such metals, by 0.04 to 0.21 eV per atom. Opposed spins can themselves lower the symmetry and reach such a state, so the difference between the two orders may be off by as much."]}, "notes": ["In a magnetic alloy or element, r²SCANh has several states of the d orbitals, and one of lower symmetry may lie below this one. In our tests in HSE06 one did in four of eight such metals, by 0.04 to 0.21 eV per atom. Opposed spins can themselves lower the symmetry and reach such a state, so the difference between the two orders may be off by as much.", "r²SCANh began from r²SCAN's result, and ran on a coarser k-mesh. Its energy is corrected to the usual mesh by the change that r²SCAN shows between the two, which in a metal leaves it uncertain by 5 to 20 meV per atom."], "structure": {"cell": {"a": 9.178, "c": 4.459}, "sites": [["Fe", "8g", 0.0115, 0.1456, 0.2446], ["Fe", "8g", 0.0856, 0.5979, 0.0166], ["Fe", "8g", 0.1896, 0.709, 0.4829], ["P", "8g", 0.0229, 0.2082, 0.7401]], "relaxed_in": "r²SCANh", "starting_structure": "a calculated one from the Materials Project", "before_relaxation": {"space_group": "I-4", "cell": {"a": 9.099, "c": 4.389}, "sites": [["Fe", "8g", 0.0269, 0.1384, 0.2481], ["Fe", "8g", 0.0817, 0.6032, 0.0112], ["Fe", "8g", 0.1709, 0.717, 0.4893], ["P", "8g", 0.0425, 0.2062, 0.7467]]}}, "values": {"volume_Å3_per_atom": 11.74, "density_g_per_cm3": 7.02, "formation_energy_eV_per_atom": -0.205, "band_gap_eV": 0.0, "magnetic_order": "ferromagnetic", "net_spin_moment_μB_per_formula_unit": 7.86, "largest_atomic_spin_moment_μB": 2.96}, "notes_on_the_results": {"notes": ["Relaxed Fe₃P: space group I-4, 16 atoms in the primitive cell, 11.74 Å³ per atom, 7.02 g/cm³", "Neighbours: Fe1 has 4 P at 2.29 to 2.38 Å and 10 Fe at 2.51 to 2.96 Å. Fe2 has 2 P at 2.32 and 2.38 Å and 12 Fe at 2.39 to 2.92 Å. Fe3 has 3 P (1 at 2.31, 1 at 2.39 and 1 at 2.66 Å) and 10 Fe at 2.50 to 2.87 Å [1 more P at 3.24 Å]. P has 9 Fe at 2.29 to 2.66 Å.", "Formation energy: −0.205 eV per atom, from ferromagnetic bcc Fe (space group Im-3m) and black P (space group Cmce; measured enthalpies usually start from red P or else from white P, which lies higher).", "Magnetism: undecided, since r²SCANh can't rank its best parallel and opposed orders. The results here are for the one that is ferromagnetic, with a net moment of 7.86 μB per formula unit (μ₀M = 1.952 T). The moments within atomic spheres, whose radii are about 0.4 of each atom's shortest bond and so grow with it, are Fe1 2.40, Fe2 2.96, Fe3 2.91, P −0.06 μB. r²SCAN searched the magnetic orders from 24 collinear starts, and its best with opposed spins was then relaxed in r²SCANh too. In r²SCANh that lies 14.7 meV per Fe above parallel spins, give or take 27 on these k-meshes, which is too little to rank them. In r²SCAN itself, the best order with opposed spins lies 49 meV per Fe above parallel spins.", "r²SCAN had relaxed the crystal to 11.36 Å³ per atom.", "Band gap (r²SCANh): none, so it is a metal. The run keeps the crystal's symmetry, so it would miss a gap that needs orbitals or charges to order."]}, "run_times": {"this_calculation": ["r²SCAN single point, 19 runs: from 12 s (16 atoms, 180 k-points, light settings) to 1.9 min (32 atoms, 90 k-points, spin-polarised, light settings) on 4 vCPUs, summing to 14 min.", "r²SCAN single point, 12 runs (spin-polarised): from 10 s (16 atoms, 180 k-points, light settings) to 1.8 min (16 atoms, 648 k-points) on 16 vCPUs, summing to 5.4 min.", "r²SCAN relaxation, 2 runs (spin-polarised): 7 s (16 atoms, 320 k-points, 11 steps) and 7 s (32 atoms, 108 k-points, 10 steps) on one H100 GPU.", "r²SCAN relaxation, 2 runs (32 atoms, spin-polarised): 33 s (96 k-points, 2 steps) and 49 s (108 k-points, 8 steps) on 16 vCPUs (AMD EPYC).", "r²SCANh single point, 4 runs (spin-polarised): from 6.2 min (16 atoms, 96 k-points) to 21 min (32 atoms, 48 k-points) on 32 vCPUs, summing to 50 min.", "r²SCANh relaxation, 2 runs (spin-polarised, 6 steps): 14 min (16 atoms, 96 k-points) and 48 min (32 atoms, 48 k-points) on 32 vCPUs (AMD EPYC).", "Together these used 63 vCPU-hours and 15 s of an H100."]}}